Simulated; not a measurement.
{"formula": "ScMnSi", "space_group": "P-62m", "property": "magnetocrystalline anisotropy and orbital moments", "method": {"name": "r²SCAN with spin–orbit coupling, in the projected form, by second variation, summed by tetrahedra, without the spins' canting", "program": "dft", "known_error": "On 20 ferromagnetic metals in our tests, given their measured structures and orders, it had the measured easy direction for 16 and the anisotropy constant within a factor of two for 10, but another order can reverse its sign. r²SCAN has no unique form for spins that can tilt. On 60 random magnets with small cells, in the DFT code but with smearing, older PAW data and coarser k-meshes, the spin–orbit part in its multicollinear form, which we trust less, differed from the projected form's by a median of 21%, and had the other sign for 6."}, "notes": ["The anisotropy is for 0 K, and includes the dipolar energy. We haven't tested the orbital moments against measurements.", "An element's sites are numbered as they come in the structure.", "The remaining notes are on the crystal's structure and ground state.", "A real form can lie above another if it is made at high pressure or temperature. DFT can also misrank two forms, as r²SCAN puts rutile above anatase, and hcp Co above bcc.", "r²SCAN can give a metal moments that are too large, or that the real one lacks, and can choose the wrong order.", "r²SCAN's large moments on Mn made several metals' volumes over 5% too large in our tests."], "caution": "The crystal's structure or ground state is in some doubt; see the notes after the results.", "values": {"anisotropy_constant_MJ_per_m3": 0.078, "anisotropy_energy_meV_per_magnetic_atom": 0.024, "easy_axis": "[0.44 1 0]", "hard_axis": "[1 0.08 0]", "direction_is_clear_of_the_k_point_error": true, "orbital_moments_μB": {"spins along [0.44 1 0]": {"Sc": -0.002, "Mn": 0.014}, "spins along c": {"Sc": -0.001, "Mn": 0.01}}}, "structure": {"cell": {"a": 6.592, "c": 3.936}, "sites": [["Sc", "3f", 0.4218, 0, 0], ["Mn", "3g", 0.7608, 0, 0.5], ["Si", "1a", 0, 0, 0], ["Si", "2d", "1/3", "2/3", 0.5]], "relaxed_in": "r²SCAN", "starting_structure": "a calculated one from the Materials Project"}, "ground_state": {"method": "r²SCAN", "program": "dft", "energy_above_hull_meV_per_atom": 8, "magnetic_order": "antiferromagnetic"}, "notes_on_the_results": {"notes": ["In the calculated order, spins are opposed in 2/3 of the Mn–Mn pairs at 2.73 Å and in none at 3.94 Å. The real crystal's pattern can be another.", "Spin–orbit coupling is added to the collinear state by second variation. In r²SCAN the spin moments within atomic spheres are Sc ±0.22, ±0.05 and 0.00; Mn ±3.39, ±3.35 and ±3.32; Si2 ±0.07 and 0.00 μB.", "The easiest direction is [0.44 1 0]. Spins along c cost 0.0240 meV per magnetic atom more, and along [1 0.08 0], the hardest, 0.1013. The barrier between the first two is K = 0.078 MJ/m³, to within about 0.004 from the k-points and how they are summed. The order has less symmetry than the crystal, and this is for the domain whose spins are reversed by the shortest step along [110] and kept by that along b.", "In meV per magnetic atom, the energy along c less that along [0.44 1 0] is made of +0.0253 from spin–orbit coupling in second variation with smearing, +0.0017 from removing the smearing and −0.0030 from the dipolar fields between the atoms (without a sample's shape). Half the change in each element's spin–orbit energy is Sc +0.0033, Mn +0.0204, Si +0.0021. That splits what two elements cause together equally between them, and would add up to the first part if second order were exact.", "Orbital moments are means over a site's atoms, projected on orthogonalised (Löwdin) atomic orbitals, in second variation, and positive where parallel to the atom's spin.", "The dipolar part is summed over the spin density of the run without spin–orbit coupling. It leaves out each atom's field on itself, taking an atom to be all the points that lie nearest to it. With touching spheres as the atoms, it would be −0.0024 meV per magnetic atom, in place of −0.0030.", "In its projected form, r²SCAN sees the spin density only along the direction that is being tested, so a tilt of the spins away from that direction has no exchange field. Symmetry lets the spins cant when they lie along some of these directions. The projected form leaves out the energy of that canting, which can exceed the whole anisotropy, and reverse its sign.", "The finest k-mesh has 1,200 points. The directions' energies are summed on it by tetrahedra, which have no smearing but converge more slowly with the k-mesh. The density, the spin and orbital moments and the elements' shares have a Gaussian smearing of 0.1 eV. The PAW data and the cutoff, of 528 eV, are the defaults of the DFT code.", "The remaining notes are on the crystal's structure and ground state.", "The crystal lies 8 meV per atom above another structure of this formula, one built by analogy with a form of ScFeSi, in space group Pnma.", "A non-collinear magnetic order, of which none was calculated, is likely to be lower.", "In its magnetic order, a distortion strains the crystal by up to 0.3% and shifts atoms by up to 0.02 Å, which is averaged out in the structure that is given."]}, "run_times": {"this_property": ["r²SCAN single point (18 atoms, 150 k-points, spin-polarised): 43 s on 8 vCPUs (Intel Xeon).", "NumPy and SciPy, dipolar sum over the spin density: 6 s on 8 vCPUs (Intel Xeon).", "r²SCAN single point with force-theorem magnetic anisotropy, continued from the converged state (18 atoms, 150 k-points, 1,200-point k-mesh for the non-self-consistent bands, spin-polarised): 12 min on 8 vCPUs (Intel Xeon).", "Together these used 1.7 vCPU-hours."]}}